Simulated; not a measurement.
{"material": "amorphous SiO₂/largely crystalline HfO₂ with an oxide layer of 75% Sn and 25% Sr", "family": "dipole layers between amorphous silica and largely crystalline hafnia", "design": {"dopant": "Sr", "codopant": "Sn", "share": 75}, "added_cations_1e14_per_cm2": {"Sn": 5.44, "Sr": 1.81}, "method": "Learned potentials made this structure. NEP89 quenched the two films, and PET-MAD relaxed them, and then, with every mass set to 25 u, melted the middle of the stack at 5000 K, held it at 3200 K for 4.5 ps, cooled it to 1400 K in 9 ps and then to 100 K, and relaxed it. r²SCAN at 500 eV (PAW, Γ point, dipole correction) then relaxed it for up to 12 steps, towards 0.12 eV/Å. Atoms tagged 0 stayed where the potentials put them, and those tagged 2 moved as one body. The undoped stacks' and crystalline oxides' values were calculated beforehand in the DFT code, with the same PAW files. A threshold shift is the vacuum step of a blank, which is the same stack with a layer of HfO₂, less this stack's.", "check_against_measurements": "This method missed its check: for six elements, differences between mean shifts were 0.32 V off, where 0.25 was allowed and predicting no change gives 0.44. That supports a large change's direction, and not its size. The other quantities are unchecked. No measured shift was compared for Sn. Measured with Sr alone, in other stacks: the most negative of five caps of unknown dose (Kirsch et al., Applied Physics Letters, 2008), whose shifts were 0.25 to 0.6 V in size (Sivasubramani et al., VLSI Symposium 2007).", "limits": "There is no silicon channel, gate metal or fixed charge, and the layer was put at the interface by hand. The potentials have no explicit long-range electrostatics. PET-MAD's energies favour large dipoles more than r²SCAN's do, so it probably exaggerates differences between layers. The slab's free faces can set its gap. The melt's height is fixed by an assumed volume for each oxide, which the added thickness mostly repeats.", "note": "This is one small glass. Its step scatters from glass to glass by 0.6 to 1.2 V, depending on the layer, so only the mean of many is a prediction. A state's shares are as the DFT code divides it among the atoms, and another division would give other shares.", "zero_of_the_shifts": "The blank only adds HfO₂ to HfO₂, which should shift nothing, yet its vacuum step lies 0.26 ± 0.05 V from that of the stack with no layer, for an unknown cause. So the zero of these shifts is unsure by about that much, and those from the blank were mostly more negative than the measured ones.", "threshold_shift_of_all_cells_V": {"mean": -0.288, "standard_error": 0.073, "cells": 123, "mean_from_the_stack_with_no_layer": -0.022}, "r2SCAN": {"vacuum_step_hafnia_less_silica_eV": -1.113, "slab_gap_eV": 2.666, "highest_filled_state_shares": {"Si": 0.0, "O": 0.96, "Hf": 0.01, "Sn": 0.02, "Sr": 0.0}, "lowest_empty_state_shares": {"Si": 0.06, "O": 0.59, "Hf": 0.01, "Sn": 0.33, "Sr": 0.01}, "threshold_shift_V": -0.581, "largest_force_left_eV_per_angstrom": 0.147, "dopants": {"Sn": {"effective_coordination_number": 4.66, "oxygen_bond_angstrom": 2.019, "share_of_its_oxygens_on_Si": 0.5, "share_of_its_oxygens_on_Hf": 0.36}, "Sr": {"effective_coordination_number": 5.66, "oxygen_bond_angstrom": 2.612, "share_of_its_oxygens_on_Si": 0.27, "share_of_its_oxygens_on_Hf": 0.64}}, "Si_O_Si_bridges": 42, "oxygens_on_one_Si": 12, "O_O_bonds": 0}, "structure_from_the_learned_potentials": {"cell_angstrom": [10.5, 10.5, 29.0], "elements": "Si O O O O O Si O O O O O Si Si O Si O O O Si O O O Si O Si Si Si O O Si Si O Si Si Si O O O Si Si O Si O O Si O O O O O Si O Si O O O O Si O Si O Si O O O O O O O O O O O O O O O Hf Hf O O O O O Hf Hf Hf Hf O O O O O O O Hf O Hf Hf O Hf O Hf Hf O O O O O Hf O O O O O O Hf O O O Hf O O Hf Hf O Hf O O Hf O Hf Hf O Hf O O O O O O Hf Hf O Sn Sn O O O Sn O O Sn O O Sn O O O O O Sr Sr Sn O", "tags": "1101111100111111100001001000011101100010000010000010101010100010111001111112221212212121112122112122222122211121121221121211111222122122111222111111111111111111111111", "positions_angstrom": [[10.284, 0.725, 11.282], [10.115, 4.826, 11.024], [5.498, 1.942, 7.644], [5.516, 7.568, 11.891], [0.611, 1.526, 12.405], [3.736, 6.869, 10.099], [2.421, 6.438, 9.286], [6.382, 3.784, 18.21], [8.62, 5.064, 6.545], [3.021, 6.167, 7.851], [3.264, 1.658, 12.053], [7.62, 4.327, 11.253], [4.678, 8.095, 10.573], [6.543, 3.787, 12.308], [1.912, 5.079, 9.984], [8.517, 7.299, 13.254], [5.476, 4.951, 12.644], [2.45, 4.68, 5.642], [6.457, 4.384, 7.873], [3.416, 8.642, 6.106], [3.221, 0.674, 7.284], [8.286, 5.797, 9.147], [1.993, 8.897, 6.902], [6.089, 3.212, 6.822], [9.799, 6.964, 14.174], [8.752, 9.887, 7.167], [2.376, 6.126, 6.336], [6.188, 8.374, 7.656], [5.011, 3.895, 5.819], [4.087, 1.464, 9.728], [1.152, 5.133, 11.417], [4.643, 1.429, 11.253], [9.232, 0.253, 5.867], [8.649, 5.462, 10.72], [6.976, 2.19, 14.9], [0.744, 7.982, 7.428], [3.233, 3.182, 7.637], [9.786, 8.64, 7.339], [1.185, 7.516, 8.985], [7.53, 5.58, 7.66], [8.826, 3.444, 6.446], [0.48, 1.343, 7.485], [0.002, 1.269, 5.925], [3.533, 9.895, 5.075], [1.784, 3.956, 12.4], [3.462, 3.5, 6.038], [7.404, 2.807, 5.974], [4.726, 8.61, 7.039], [8.807, 0.345, 8.486], [3.287, 2.171, 5.131], [7.088, 6.71, 13.824], [3.953, 1.818, 8.186], [8.684, 0.78, 11.512], [2.821, 0.724, 5.678], [4.476, 6.608, 14.301], [9.991, 2.781, 5.518], [5.7, 2.603, 11.604], [9.069, 2.975, 7.988], [5.593, 6.502, 13.17], [6.768, 6.92, 7.238], [9.789, 1.638, 8.545], [0.836, 6.633, 6.498], [1.952, 2.338, 12.738], [7.237, 9.408, 6.993], [5.538, 0.08, 11.578], [10.478, 1.693, 9.979], [0.396, 9.726, 11.154], [3.229, 7.18, 5.424], [1.272, 0.677, 5.164], [8.596, 6.769, 11.692], [7.954, 1.973, 16.204], [5.764, 8.459, 9.325], [0.904, 5.454, 20.03], [8.915, 6.938, 18.349], [8.798, 0.252, 18.188], [10.008, 5.416, 23.876], [1.951, 5.421, 23.915], [7.519, 3.673, 22.107], [2.237, 2.125, 18.576], [0.803, 0.166, 23.496], [9.69, 8.671, 16.536], [10.046, 3.665, 21.918], [1.952, 8.915, 23.915], [6.011, 0.951, 17.914], [4.753, 5.427, 23.857], [10.245, 0.207, 19.786], [3.384, 8.92, 22.38], [10.259, 3.725, 19.816], [2.257, 5.527, 18.472], [6.226, 9.034, 19.597], [4.754, 1.927, 23.858], [0.897, 8.983, 20.107], [10.045, 7.167, 21.919], [4.794, 7.172, 21.898], [0.84, 1.997, 20.093], [6.199, 1.983, 20.078], [8.636, 5.423, 22.403], [3.686, 8.923, 20.247], [8.636, 1.923, 22.402], [0.804, 7.168, 23.497], [7.521, 7.175, 22.107], [6.044, 0.175, 23.49], [4.753, 8.925, 23.854], [2.288, 8.968, 18.573], [0.805, 3.667, 23.497], [2.265, 0.167, 22.097], [4.793, 3.67, 21.902], [3.926, 10.219, 18.088], [1.536, 8.969, 13.965], [6.127, 5.469, 20.116], [6.046, 3.674, 23.49], [8.867, 5.394, 20.337], [3.673, 7.197, 18.201], [7.193, 5.425, 23.92], [3.634, 1.899, 20.089], [2.268, 3.67, 22.1], [10.008, 8.924, 23.874], [7.789, 8.632, 18.271], [8.873, 3.766, 18.339], [1.955, 1.917, 23.915], [1.114, 3.753, 18.214], [6.046, 7.175, 23.487], [6.407, 7.024, 18.072], [2.025, 8.98, 16.459], [5.001, 7.215, 19.726], [7.59, 5.385, 18.735], [7.147, 9.392, 16.499], [3.385, 1.92, 22.383], [7.196, 1.926, 23.925], [7.518, 0.177, 22.108], [4.984, 3.725, 19.731], [7.193, 8.926, 23.921], [3.384, 5.422, 22.382], [5.082, 0.213, 19.74], [2.265, 7.17, 22.095], [8.636, 8.926, 22.401], [8.892, 8.912, 20.139], [3.624, 3.834, 18.188], [1.132, 7.263, 18.317], [4.792, 0.173, 21.901], [10.013, 1.917, 23.871], [10.044, 0.164, 21.916], [10.288, 7.217, 19.843], [7.614, 2.107, 18.528], [7.201, 0.686, 14.258], [1.748, 8.586, 12.036], [4.661, 0.948, 16.495], [3.988, 10.268, 15.074], [3.599, 5.482, 20.18], [8.32, 8.917, 13.169], [7.276, 10.378, 12.465], [1.252, 0.276, 18.374], [7.257, 3.254, 13.691], [1.937, 0.217, 15.259], [3.456, 9.098, 11.123], [1.418, 6.624, 12.029], [8.841, 10.467, 16.049], [8.856, 1.912, 20.215], [5.442, 2.463, 15.389], [1.756, 5.983, 16.119], [10.499, 0.686, 15.294], [2.21, 2.15, 14.304], [4.805, 8.093, 16.11], [3.252, 4.32, 15.111], [0.656, 7.612, 15.63], [2.792, 1.674, 16.653]]}, "structure_after_r2SCAN": {"cell_angstrom": [10.5, 10.5, 29.0], "elements": "Si O O O O O Si O O O O O Si Si O Si O O O Si O O O Si O Si Si Si O O Si Si O Si Si Si O O O Si Si O Si O O Si O O O O O Si O Si O O O O Si O Si O Si O O O O O O O O O O O O O O O Hf Hf O O O O O Hf Hf Hf Hf O O O O O O O Hf O Hf Hf O Hf O Hf Hf O O O O O Hf O O O O O O Hf O O O Hf O O Hf Hf O Hf O O Hf O Hf Hf O Hf O O O O O O Hf Hf O Sn Sn O O O Sn O O Sn O O Sn O O O O O Sr Sr Sn O", "tags": "1101111100111111100001001000011101100010000010000010101010100010111001111112221212212121112122112122222122211121121221121211111222122122111222111111111111111111111111", "positions_angstrom": [[10.219, 0.879, 11.266], [9.967, 5.106, 11.025], [5.498, 1.942, 7.644], [5.349, 7.86, 11.902], [0.647, 1.598, 12.37], [3.718, 6.94, 10.085], [2.412, 6.502, 9.268], [5.684, 4.606, 17.968], [8.62, 5.064, 6.545], [3.021, 6.167, 7.851], [3.22, 2.047, 12.074], [7.435, 4.672, 11.154], [4.584, 8.237, 10.51], [6.312, 4.144, 12.15], [1.801, 5.178, 9.932], [8.285, 7.554, 13.099], [5.18, 5.254, 12.424], [2.45, 4.68, 5.642], [6.457, 4.384, 7.873], [3.416, 8.642, 6.106], [3.221, 0.674, 7.284], [8.304, 5.936, 9.064], [1.993, 8.897, 6.902], [6.089, 3.212, 6.822], [9.622, 7.226, 13.931], [8.752, 9.887, 7.167], [2.376, 6.126, 6.336], [6.188, 8.374, 7.656], [5.011, 3.895, 5.819], [3.992, 1.529, 9.739], [1.016, 5.369, 11.334], [4.545, 1.694, 11.246], [9.232, 0.253, 5.867], [8.53, 5.742, 10.662], [6.66, 2.691, 14.773], [0.744, 7.982, 7.428], [3.233, 3.182, 7.637], [9.786, 8.64, 7.339], [1.185, 7.584, 8.981], [7.53, 5.58, 7.66], [8.826, 3.444, 6.446], [0.48, 1.343, 7.485], [0.002, 1.269, 5.925], [3.533, 9.895, 5.075], [1.585, 4.205, 12.31], [3.462, 3.5, 6.038], [7.404, 2.807, 5.974], [4.726, 8.61, 7.039], [8.807, 0.345, 8.486], [3.287, 2.171, 5.131], [6.94, 6.808, 13.669], [3.953, 1.818, 8.186], [8.634, 1.038, 11.529], [2.821, 0.724, 5.678], [4.316, 6.836, 14.274], [9.991, 2.781, 5.518], [5.631, 2.873, 11.424], [9.069, 2.975, 7.988], [5.401, 6.731, 13.111], [6.768, 6.92, 7.238], [9.789, 1.638, 8.545], [0.836, 6.633, 6.498], [1.839, 2.644, 12.662], [7.237, 9.408, 6.993], [5.38, 0.355, 11.684], [10.462, 1.823, 9.968], [0.221, 9.856, 11.051], [3.229, 7.18, 5.424], [1.272, 0.677, 5.164], [8.413, 7.118, 11.512], [7.511, 2.645, 16.145], [5.737, 8.537, 9.312], [0.158, 6.298, 19.8], [8.11, 7.928, 18.151], [8.295, 0.913, 17.985], [9.24, 6.283, 23.666], [1.183, 6.289, 23.705], [6.751, 4.541, 21.897], [1.562, 2.96, 18.332], [0.035, 1.033, 23.286], [9.199, 9.217, 15.894], [9.278, 4.532, 21.708], [1.184, 9.782, 23.705], [5.533, 1.537, 17.846], [3.985, 6.295, 23.647], [9.606, 1.037, 19.602], [2.616, 9.787, 22.17], [9.552, 4.577, 19.591], [1.546, 6.348, 18.248], [5.471, 9.832, 19.649], [3.986, 2.794, 23.648], [0.168, 9.791, 19.89], [9.277, 8.035, 21.709], [4.026, 8.039, 21.688], [0.145, 2.849, 19.855], [5.465, 2.861, 19.851], [7.868, 6.29, 22.193], [2.913, 9.783, 20.074], [7.868, 2.79, 22.193], [0.036, 8.035, 23.287], [6.753, 8.042, 21.897], [5.276, 1.043, 23.28], [3.985, 9.792, 23.644], [1.607, 9.736, 18.397], [0.037, 4.534, 23.288], [1.497, 1.035, 21.887], [4.025, 4.538, 21.692], [3.418, 10.797, 17.892], [1.35, 9.267, 13.798], [5.411, 6.292, 19.893], [5.278, 4.542, 23.28], [8.122, 6.284, 20.099], [2.916, 8.004, 18.091], [6.425, 6.292, 23.71], [2.912, 2.73, 19.844], [1.5, 4.538, 21.89], [9.24, 9.791, 23.665], [6.926, 9.579, 18.241], [8.171, 4.669, 18.116], [1.187, 2.784, 23.705], [0.411, 4.568, 17.969], [5.278, 8.042, 23.277], [5.599, 7.921, 17.923], [1.478, 9.659, 16.294], [4.255, 8.039, 19.579], [6.86, 6.278, 18.498], [6.614, 10.154, 16.337], [2.617, 2.787, 22.173], [6.428, 2.794, 23.715], [6.75, 1.044, 21.898], [4.278, 4.564, 19.525], [6.425, 9.794, 23.711], [2.616, 6.29, 22.173], [4.365, 1.04, 19.596], [1.497, 8.038, 21.886], [7.868, 9.793, 22.191], [8.152, 9.794, 20.003], [2.944, 4.69, 17.939], [0.369, 8.073, 18.068], [4.024, 1.04, 21.692], [9.245, 2.784, 23.661], [9.276, 1.031, 21.706], [9.526, 8.06, 19.619], [6.951, 2.97, 18.303], [7.138, 1.203, 14.169], [1.638, 8.799, 11.904], [4.274, 1.389, 16.334], [3.492, 10.793, 14.918], [2.868, 6.289, 19.99], [7.984, 9.152, 13.128], [7.159, 10.726, 12.451], [0.665, 1.085, 18.168], [6.982, 3.724, 13.575], [1.497, 0.874, 15.198], [3.331, 9.261, 10.935], [1.367, 6.848, 11.903], [8.433, 11.043, 15.908], [8.143, 2.75, 19.958], [5.079, 2.817, 15.136], [1.481, 6.718, 16.022], [10.089, 1.38, 15.202], [1.952, 2.646, 14.248], [3.901, 8.53, 15.894], [2.967, 4.738, 15.24], [0.274, 8.197, 15.323], [2.477, 2.343, 16.586]]}, "run_times": ["melt and quench of 2 cells with the learned potential PET-MAD, 64 runs (166 atoms): 2,169 to 5,450 s each on 4 vCPUs (AMD EPYC, Intel Xeon).", "r²SCAN relaxation, 127 runs (166 atoms): 110 to 1,096 s each on 16 vCPUs (AMD EPYC, Intel Xeon).", "HSE06 single point, 4 runs (166 atoms): 696 to 1,161 s each on 16 vCPUs (Intel Xeon)."]}